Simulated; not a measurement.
{"formula": "Tm6Zn23", "space_group": "Fm-3m", "property": "Raman spectrum", "method": {"name": "harmonic modes at Γ, from force constants by perturbation theory in r²SCAN", "program": "Our DFT code, with our own scripts for the modes and their symmetries", "known_error": "In our tests on 8 metals, half of 23 measured Raman lines were met within 2.1%, but three were 13 to 15% off."}, "notes": ["The lines' areas aren't calculated.", "The k-points can move a metal's low modes far: in our tests a denser mesh raised one by half in one metal, and made a large imaginary one real in another.", "Our tests of these vibrations against measurement had no crystal with a partly filled 4f shell in the core.", "The remaining notes are on the crystal's structure and ground state.", "Tm is calculated as trivalent, with its 4f electrons held in the core, so their moment and levels are left out. Its PAW file is pslibrary's, regenerated with an added f projector that was set by agreement with VASP."], "caution": "Some of these results are doubtful; see the notes after them.", "values": {"lines_allowed_by_symmetry": 11, "strongest_line_cm-1": null, "strongest_line_percent_of_area": null, "strongest_line_efficiency_1e-9_per_cm_per_sr": null, "total_efficiency_1e-9_per_cm_per_sr": null, "lines": [{"frequency_cm-1": 52, "symmetry": "Eg", "kinetic_energy_and_motion": "Tm 81%, Zn 19%"}, {"frequency_cm-1": 90, "symmetry": "T2g", "kinetic_energy_and_motion": "Tm 60%, Zn 40%"}, {"frequency_cm-1": 97, "symmetry": "A1g", "kinetic_energy_and_motion": "Tm 93%"}, {"frequency_cm-1": 116, "symmetry": "T2g", "kinetic_energy_and_motion": "Zn 98%"}, {"frequency_cm-1": 128, "symmetry": "T2g", "kinetic_energy_and_motion": "Zn 84%, Tm 16%"}, {"frequency_cm-1": 137, "symmetry": "A1g", "kinetic_energy_and_motion": "Zn 94%"}, {"frequency_cm-1": 139, "symmetry": "Eg", "kinetic_energy_and_motion": "Zn 81%, Tm 19%"}, {"frequency_cm-1": 145, "symmetry": "T2g", "kinetic_energy_and_motion": "Zn 79%, Tm 21%"}, {"frequency_cm-1": 173, "symmetry": "A1g", "kinetic_energy_and_motion": "Zn 99%"}, {"frequency_cm-1": 185, "symmetry": "Eg", "kinetic_energy_and_motion": "Zn 100%"}, {"frequency_cm-1": 187, "symmetry": "T2g", "kinetic_energy_and_motion": "Zn 99%"}], "optical_modes_by_where_symmetry_allows_them": {"Raman": "3A1g + 3Eg + 5T2g", "infrared": "9T1u", "neither Raman nor infrared": "3A2u + 3Eu + 3T1g + 5T2u"}}, "structure": {"cell": {"a": 12.437}, "sites": [["Tm", "24e", 0.2946, 0, 0], ["Zn", "4a", 0, 0, 0], ["Zn", "24d", 0, 0.25, 0.25], ["Zn", "32f", 0.1229, 0.1229, 0.1229], ["Zn", "32f", 0.3288, 0.3288, 0.3288]], "relaxed_in": "r²SCAN", "starting_structure": "a calculated one from the Materials Project"}, "ground_state": {"method": "r²SCAN", "program": "our DFT code", "energy_above_hull_meV_per_atom": 13, "magnetic_order_without_4f_moments": "none"}, "notes_on_the_results": {"notes": ["In r²SCAN the crystal has no gap, so any laser would be in resonance.", "A separate calculation of its harmonic spectrum, by frozen waves, found no imaginary mode at its own wavevectors."]}, "run_times": {"this_property": ["Our DFT code, r²SCAN DFPT Γ-point phonons with their ground state (29 atoms, 6×6×6 k-mesh): 1.8 h on 16 vCPUs (Intel Xeon)."]}}